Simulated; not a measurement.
{"material": "amorphous Ta₅₁Ti₄₉ oxide", "family": "amorphous high-κ oxides", "design": {"base": "Ta", "second": "Ti", "second_percent": 49, "third": null, "third_percent": 0, "fourth": null, "fourth_percent": 0, "nitrogen": 0}, "nominal_atomic_percent": {"O": 69.28, "Ta": 15.67, "Ti": 15.05}, "method": "One cell of this glass, which learned potentials quenched from the melt and DFT then relaxed. One cell's values scatter about the glass's. Springs kept the hot anions from pairing. So fast a quench leaves more disorder than a real glass has, and the composition may really crystallise or unmix. VASP then calculated the cells in r²SCAN+rVV10 at one k-point, without spin. A cell counts as relaxed if no force is over 0.15 eV/Å. A learned potential proposes how the ions follow a strain or a field, and directions in which it slides are pinned. That can leave one cell's modulus a fifth too high. The moduli are Voigt's averages, an upper bound. Neighbours are counted within 1.32 times the cation's usual distance to its three nearest anions, and their means are over the cations. The mean bond length averages each kind of bond's median. The formation energy is from the elements' crystals and molecules, whose runs had their own cutoff and k-meshes, with no correction. The electrons' responses are plain r²SCAN's. The spectrum is of independent electrons on a finer mesh, with the empty bands raised by HSE06's shift. Tauc's line is fitted where α is 30,000 to 200,000 per cm, and no gap is given where it ends well below the cells' lowest transitions. The index is at 633 nm, from ε∞ in a finite field, with that spectrum's dispersion.", "check_against_measurements": {"summary": "Against measurements on dense films and bulk glasses of oxides and oxynitrides, this method's mean error, and its root-mean-square error in a change, were: density 1% low and 5% (45 cases); Young's modulus 18% low and 21% (29 cases); index 1% high and 3% (34 cases); dielectric constant κ 3% low and 37% (76 cases); Tauc gap 13% low and 23% (31 cases, and 1 with no value). Over amorphous materials of all sorts, they were 1% high and 2% for 50 bond lengths, and 1% high and 13% for 53 coordination numbers. No formation energy or thermal conductivity was compared.", "properties": {"density": {"bar": "met", "least_change_taken_as_resolved": "12%"}, "Young's modulus": {"bar": "missed, with an error in a change of 21% (23% among films), against a bar of 11% and 64% for predicting no change", "least_change_taken_as_resolved": "26%"}, "refractive index": {"bar": "missed, with an error in a change of 4.1% among films, against a bar of 3.5% and 19% for predicting no change", "least_change_taken_as_resolved": "7%"}, "dielectric constant κ": {"bar": "missed, with an error in a change of 37% (45% among films), against a bar of 15% and 90% for predicting no change", "least_change_taken_as_resolved": "57%"}, "Tauc gap": {"bar": "missed, with an error in a change of 23%, against a bar of 9% and 39% for predicting no change", "least_change_taken_as_resolved": "26%"}, "mean bond length": {"bar": "missed, with an error in a change of 2.7% among films, against a bar of 2% and 22% for predicting no change", "least_change_taken_as_resolved": "4%"}, "mean coordination number": {"bar": "missed, with an error in a change of 13% (15% among films), against a bar of 10% and 69% for predicting no change", "least_change_taken_as_resolved": "17%"}}}, "atoms_in_the_cell": {"O": 70, "Ta": 16, "Ti": 15}, "density_g_per_cm3": 6.041, "youngs_modulus_gpa": 89.259, "mean_coordination": 5.645, "mean_bond_length_angstrom": 1.946, "formation_energy_ev_per_atom": -3.128, "static_dielectric_constant": 24.444, "refractive_index": 2.223, "tauc_gap_ev": 4.156, "bulk_modulus_gpa": 85.052, "shear_modulus_gpa": 33.68, "electronic_dielectric_constant": 4.698, "hse06_gap_between_levels_at_gamma_ev": 4.097, "failures": [], "structure_from_the_learned_potential": {"cubic_cell_side_angstrom": 10.936, "positions_angstrom": {"O": [[9.363, 6.98, 1.892], [3.261, 0.097, 4.491], [6.094, 9.758, 3.572], [4.218, 2.941, 9.672], [10.799, 4.645, 9.695], [3.782, 5.011, 1.644], [2.407, 1.117, 9.283], [10.563, 0.648, 1.153], [10.847, 6.001, 6.892], [3.862, 7.734, 8.251], [5.36, 0.733, 10.865], [8.457, 0.301, 4.233], [8.788, 2.167, 6.142], [8.408, 5.018, 5.307], [7.98, 1.368, 1.542], [8.631, 8.892, 5.854], [1.621, 7.05, 1.522], [1.62, 4.129, 5.84], [5.976, 1.862, 8.482], [4.955, 5.334, 7.097], [7.63, 6.86, 7.427], [9.027, 3.218, 0.352], [2.079, 1.132, 6.471], [1.858, 9.383, 10.624], [8.615, 6.111, 10.43], [1.548, 4.633, 3.046], [4.24, 0.347, 7.462], [7.013, 4.536, 9.047], [8.666, 4.449, 2.808], [1.431, 9.899, 7.933], [3.992, 3.082, 6.941], [1.219, 7.28, 9.162], [5.78, 1.069, 5.437], [1.219, 9.21, 2.275], [3.173, 9.187, 6.045], [7.338, 8.584, 9.628], [1.626, 7.145, 3.922], [5.279, 1.313, 2.65], [7.91, 10.911, 10.427], [2.859, 10.794, 1.764], [10.739, 0.096, 6.409], [10.27, 6.582, 4.217], [0.339, 2.665, 7.817], [3.788, 5.402, 4.425], [6.159, 6.723, 1.071], [4.605, 5.373, 9.612], [7.303, 8.956, 1.247], [7.346, 2.588, 3.663], [10.576, 2.95, 4.205], [9.219, 4.464, 7.864], [10.595, 0.285, 9.522], [10.07, 8.624, 10.839], [0.467, 8.763, 5.682], [9.768, 8.679, 8.248], [6.292, 3.866, 0.916], [1.727, 1.859, 2.702], [6.754, 3.449, 6.85], [6.106, 8.948, 6.807], [3.382, 2.592, 4.397], [0.63, 10.899, 4.102], [7.045, 7.087, 3.56], [7.799, 10.796, 7.616], [8.75, 2.174, 9.111], [4.968, 9.841, 9.284], [4.843, 9.232, 1.01], [2.432, 6.636, 6.328], [4.04, 7.67, 2.706], [9.956, 9.033, 3.382], [3.512, 7.215, 10.892], [2.324, 4.966, 8.343]], "Ta": [[6.192, 9.956, 10.718], [9.194, 1.195, 10.874], [5.291, 3.874, 8.326], [6.583, 0.645, 3.852], [5.141, 5.307, 0.493], [4.457, 9.33, 7.433], [8.833, 3.288, 4.657], [7.952, 8.699, 7.662], [7.686, 1.683, 7.658], [9.754, 10.049, 4.931], [0.915, 0.917, 8.217], [5.891, 8.175, 2.51], [2.795, 8.676, 1.127], [0.406, 8.918, 9.327], [0.533, 4.556, 7.935], [1.694, 10.342, 5.681]], "Ti": [[3.014, 6.588, 9.25], [3.483, 1.151, 3.032], [3.928, 1.595, 5.964], [3.341, 5.078, 6.157], [7.717, 3.144, 1.761], [8.678, 6.21, 3.439], [4.357, 1.16, 9.377], [8.941, 4.47, 9.79], [7.713, 5.078, 7.142], [0.188, 7.637, 2.688], [2.831, 5.999, 3.001], [0.8, 6.974, 5.625], [1.518, 3.297, 4.153], [8.548, 7.782, 0.233], [0.986, 0.173, 2.249]]}}, "structure_relaxed_by_dft": {"cubic_cell_side_angstrom": 10.917, "positions_angstrom": {"O": [[9.333, 6.986, 1.893], [3.264, 0.1, 4.466], [6.073, 9.76, 3.552], [4.21, 2.942, 9.68], [10.804, 4.626, 9.678], [3.739, 4.969, 1.661], [2.411, 1.093, 9.251], [10.542, 0.653, 1.159], [10.817, 6.023, 6.881], [3.805, 7.715, 8.268], [5.347, 0.73, 10.864], [8.45, 0.329, 4.22], [8.77, 2.161, 6.132], [8.402, 5.0, 5.291], [7.945, 1.373, 1.539], [8.612, 8.884, 5.838], [1.601, 7.042, 1.506], [1.591, 4.119, 5.861], [5.965, 1.865, 8.479], [4.956, 5.337, 7.073], [7.652, 6.833, 7.434], [8.978, 3.219, 0.35], [2.085, 1.131, 6.45], [1.908, 9.334, 10.583], [8.624, 6.113, 10.397], [1.513, 4.637, 3.074], [4.24, 0.338, 7.434], [7.013, 4.511, 9.03], [8.632, 4.45, 2.792], [1.47, 9.857, 7.899], [3.99, 3.085, 6.929], [1.185, 7.239, 9.159], [5.79, 1.094, 5.437], [1.244, 9.202, 2.281], [3.189, 9.139, 5.992], [7.343, 8.561, 9.622], [1.635, 7.155, 3.906], [5.268, 1.35, 2.633], [7.9, 10.875, 10.406], [2.859, 10.786, 1.749], [10.723, 0.105, 6.419], [10.267, 6.561, 4.196], [0.335, 2.656, 7.811], [3.78, 5.377, 4.43], [6.15, 6.713, 1.091], [4.601, 5.367, 9.568], [7.293, 8.943, 1.258], [7.315, 2.599, 3.648], [10.562, 2.911, 4.18], [9.223, 4.436, 7.831], [10.6, 0.236, 9.503], [10.073, 8.63, 10.838], [0.461, 8.767, 5.646], [9.753, 8.664, 8.24], [6.249, 3.901, 0.901], [1.727, 1.872, 2.673], [6.728, 3.442, 6.83], [6.072, 8.88, 6.821], [3.367, 2.586, 4.397], [0.634, 10.904, 4.105], [7.038, 7.082, 3.595], [7.767, 10.764, 7.612], [8.762, 2.147, 9.097], [4.957, 9.821, 9.266], [4.829, 9.198, 1.011], [2.418, 6.633, 6.303], [4.027, 7.652, 2.72], [9.946, 9.035, 3.368], [3.546, 7.122, 0.005], [2.333, 4.953, 8.319]], "Ta": [[6.184, 9.93, 10.703], [9.164, 1.196, 10.866], [5.285, 3.868, 8.325], [6.575, 0.664, 3.83], [5.07, 5.341, 0.49], [4.418, 9.293, 7.428], [8.82, 3.27, 4.631], [7.93, 8.689, 7.633], [7.675, 1.682, 7.641], [9.751, 10.054, 4.918], [0.902, 0.903, 8.175], [5.887, 8.152, 2.52], [2.81, 8.667, 1.14], [0.406, 8.912, 9.306], [0.531, 4.553, 7.889], [1.718, 10.316, 5.664]], "Ti": [[2.969, 6.556, 9.268], [3.48, 1.167, 3.007], [3.942, 1.592, 5.956], [3.342, 5.086, 6.173], [7.661, 3.164, 1.747], [8.663, 6.202, 3.437], [4.342, 1.155, 9.37], [8.959, 4.469, 9.766], [7.707, 5.061, 7.116], [0.187, 7.632, 2.657], [2.827, 5.98, 3.014], [0.78, 6.971, 5.598], [1.51, 3.285, 4.159], [8.537, 7.785, 0.217], [0.983, 0.181, 2.25]]}}, "run_times": ["melt and quench on the learned potential PET-MAD-S 1.6 (with VASP's single points, to correct its pressure), 6 runs (101 to 104 atoms): 4,093 to 9,217 s each on 4 vCPUs (AMD EPYC, Intel Xeon).", "r²SCAN+rVV10 relaxation in VASP, 6 runs (101 to 104 atoms): 689 to 3,363 s each on 16 vCPUs (AMD EPYC, Intel Xeon).", "r²SCAN response to a field in VASP, 4 runs (101 to 104 atoms): 1,064 to 3,277 s each on 16 vCPUs (AMD EPYC).", "r²SCAN+rVV10 force constants in VASP, 4 runs (101 to 104 atoms): 626 to 961 s each on 16 vCPUs (AMD EPYC, Intel Xeon).", "r²SCAN+rVV10 elastic constants in VASP, 6 runs (101 to 104 atoms): 950 to 1,346 s each on 16 vCPUs (AMD EPYC, Intel Xeon).", "HSE06 levels in VASP, 4 runs (101 to 104 atoms): 189 to 251 s each on 16 vCPUs (AMD EPYC, Intel Xeon).", "r²SCAN optical spectrum in VASP, 4 runs (101 to 104 atoms): 544 to 967 s each on 16 vCPUs (AMD EPYC, Intel Xeon)."]}